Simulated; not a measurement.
{"formula": "MoSeS", "space_group": "R3m", "property": "point defect", "of": {"defect": "S vacancy"}, "method": {"name": "HSE06 supercell at one k-point, with the atoms held where r²SCAN+rVV10 left them after a search in PBEsol, and corrected for its size", "program": "VASP 6.6.1, with our DFT code for the band gap and the permittivities, our DFT code for the step to the valence-band top, and pydefect 0.10.1 for the correction", "known_error": "Seven anion vacancies' levels were 0.5 eV from measured ones on average. Any check of this hybrid's levels against measurement, here or in the notes, used r²SCAN's step from the supercell's highest filled level to the valence-band top. None was repeated with the hybrid's own step, which is used here. That step is calculated in our DFT code, and is taken to be the same in VASP."}, "notes": ["Charges from +2 to −2 were calculated, in a supercell of 48 atoms whose images lie 9.8 Å apart. There, at one mean-value k-point, away from Γ, VASP relaxed ten defect structures with PBEsol, and then, with r²SCAN+rVV10, the best at each charge that the defect held. A relaxation stops, often at its first step in the second functional, once it is predicted to gain under 4 meV more in the first or 8 meV in the second, and that gain is counted. One that runs out of steps may have up to 50 meV left. The size correction (after Kumagai and Oba) uses a static permittivity of 6.6 to 16.0 by axis.", "Each charge's spin was chosen in PBEsol, at a k-point that splits degenerate levels, so a higher one may be the true one."], "caution": "Some of these results are doubtful; see the notes after them.", "values": {"host_band_gap_eV": 1.37, "stable_charges": [0, -1, -2], "transition_levels": [{"charges": "0/-1", "above_valence_band_eV": null, "below_conduction_band_eV": null}, {"charges": "-1/-2", "above_valence_band_eV": 1.23, "below_conduction_band_eV": 0.14}]}, "structure": {"cell": {"a": 3.24, "c": 19.014}, "sites": [["Mo", "3a", 0, 0, 0], ["Se", "3a", 0, 0, 0.4223], ["S", "3a", 0, 0, 0.2534]], "relaxed_in": "r²SCAN+rVV10", "starting_structure": "a calculated one from the Open Quantum Materials Database"}, "ground_state": {"method": "r²SCAN+rVV10", "program": "our DFT code", "energy_above_hull_meV_per_atom": 7, "magnetic_order": "none"}, "notes_on_the_results": {"notes": ["VASP then ran HSE06 on four of the defect's structures and on the perfect cell, with the atoms held. Those are the states that were stable in r²SCAN or might become so, and the hybrid hasn't tested any other charge. The valence-band top is the perfect cell's highest level, moved by HSE06's own step from its k-point to the true top, and the gap of 1.4 eV is HSE06's by our DFT code. The step from the perfect cell's highest filled level to the valence-band top is 0.53 eV, by two HSE06 runs in our DFT code on r²SCAN+rVV10's structures: the perfect supercell at its one k-point, and the crystal's own cell on a k-mesh. Having only one k-point shifts that level, usually downwards through the exact exchange, and counting the step from it cancels that error.", "As the Fermi level rises through the gap, the defect's charge goes from 0 to −1, then −2. (−1/−2) lies 1.23 eV above the valence-band top and 0.14 eV below the conduction-band bottom.", "At a charge of 0, its 3 nearest Mo (at first 2.41 Å away) move by under 0.05 Å on average. At a charge of −1, with one unpaired electron and 83% of the atoms' spin on three Mo, its 3 nearest Mo (at first 2.41 Å away) move about 0.05 Å outwards. At a charge of −2, with two unpaired electrons and 76% of the atoms' spin on three Mo, its 3 nearest Mo (at first 2.41 Å away) move about 0.05 Å outwards.", "That near the conduction-band bottom, and at so high a charge, (−1/−2) may not lie in the gap at all, given the error of the correction for the cell's size.", "Separate calculations, on this crystal or similar ones, suggest that, at a charge of 0, the vacancy may have a lower structure than this search found, in which an atom of another element has left its own site for the empty one. So the values that this is estimated to change most aren't given, and others may be off by some tenths of an eV. The other values and notes are for the structures that were found, which may persist behind a barrier that wasn't calculated.", "The remaining notes are on the crystal's structure and ground state.", "At its size, the gap in r²SCAN+rVV10 is typically 20 to 40% too narrow, by our tests, and can be under half the real one."]}, "run_times": {"this_property": ["Our DFT code, r²SCAN single point, 2 runs (3 atoms): 4 s (196 k-points) and 4 s (722 k-points) on 4 vCPUs (AMD EPYC).", "Our DFT code, r²SCAN single point with band energies, 3 runs (3 atoms): from 3 s (196 k-points, bands at 37 k-points) to 7 s (432 k-points, bands at 4 k-points) on 4 vCPUs (AMD EPYC), summing to 15 s.", "Our DFT code, HSE06 single point with band energies (3 atoms, 432 k-points, bands at 3 k-points): 31 s on 16 vCPUs (AMD EPYC).", "Our DFT code, r²SCAN DFPT Γ-point phonons, permittivity and Born charges with their ground state (3 atoms, 338 k-points, further k-points of its own for the field's response): 37 s on 4 vCPUs (AMD EPYC).", "pydefect, finite-size charge corrections, 14 runs: 2 to 3 s each on 4 vCPUs, summing to 31 s.", "Our DFT code, HSE06 single point of the perfect supercell for the step to the valence-band top (48 atoms, 1 k-point): 29 s on 16 vCPUs (Intel Xeon).", "Our DFT code, HSE06 single point with band edges for the step to the valence-band top (3 atoms, 324 k-points): 22 s on 16 vCPUs (Intel Xeon).", "Its runs, timed or not, include those on the perfect crystal, and the semilocal search for the defect's structures."]}}